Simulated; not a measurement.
{"formula": "Mg6CdZnO8", "space_group": "P4/mmm", "property": "electronic permittivity and Born charges", "method": {"name": "HSE06 perturbation theory, with the ions held, on the structure from r²SCAN", "program": "dft", "known_error": "In our tests of HSE06 on 19 crystals without moments, the electronic permittivity was typically 2% from the measured one, and at worst 35% too low."}, "notes": ["The indices and the reflectance, at normal incidence, hold well below the gap and above the vibrations, and the polarisability is by Clausius and Mossotti's relation. A single permittivity is a mean over directions, and the single index and the reflectance follow from the mean electronic permittivity. The principal indices are listed lowest first, and the birefringence is their spread.", "Tensors have x along a and y in the plane of a and b, and a Born tensor is that of the atom at its site's listed position, with a row for each direction of the field. An element's sites are numbered in the structure's order.", "The structure's stability wasn't tested in HSE06.", "The remaining notes are on the crystal's structure and ground state.", "The gap of an oxide of Zn, Cd, In or tetravalent Sn in r²SCAN is often half the real one."], "caution": "Some of these results are doubtful; see the notes after them.", "values": {"electronic_permittivity": 3.4, "refractive_index": 1.84, "principal_refractive_indices": [1.825, 1.852, 1.852], "birefringence": 0.028, "reflectance_below_the_gap": 0.088, "electronic_polarisability_Å3_per_formula_unit": 16.9, "electronic_permittivity_tensor": [[3.43, 0, 0], [0, 3.43, 0], [0, 0, 3.33]], "born_charges_e": [{"site": "Mg1", "mean": 2.04, "tensor": [[1.99, 0, 0], [0, 1.99, 0], [0, 0, 2.15]]}, {"site": "Mg2", "mean": 2.11, "tensor": [[2.04, 0, 0], [0, 2.04, 0], [0, 0, 2.25]]}, {"site": "Mg3", "mean": 2.05, "tensor": [[2.02, 0, 0], [0, 2.06, 0], [0, 0, 2.07]]}, {"site": "Cd", "mean": 2.22, "tensor": [[2.31, 0, 0], [0, 2.31, 0], [0, 0, 2.05]]}, {"site": "Zn", "mean": 2.33, "tensor": [[2.44, 0, 0], [0, 2.44, 0], [0, 0, 2.13]]}, {"site": "O1", "mean": -2.21, "tensor": [[-2.49, 0, 0], [0, -2.39, 0], [0, 0, -1.75]]}, {"site": "O2", "mean": -2.09, "tensor": [[-2.02, 0, 0], [0, -2.03, 0], [0, 0, -2.21]]}, {"site": "O3", "mean": -2.07, "tensor": [[-2.0, 0, 0], [0, -2.0, 0], [0, 0, -2.22]]}, {"site": "O4", "mean": -2.09, "tensor": [[-2.01, 0, 0], [0, -2.01, 0], [0, 0, -2.24]]}]}, "structure": {"cell": {"a": 4.311, "c": 8.585}, "sites": [["Mg", "1a", 0, 0, 0], ["Mg", "1c", 0.5, 0.5, 0], ["Mg", "4i", 0, 0.5, 0.2446], ["Cd", "1b", 0, 0, 0.5], ["Zn", "1d", 0.5, 0.5, 0.5], ["O", "2e", 0, 0.5, 0.5], ["O", "2f", 0, 0.5, 0], ["O", "2g", 0, 0, 0.2336], ["O", "2h", 0.5, 0.5, 0.2478]], "relaxed_in": "r²SCAN", "starting_structure": "a calculated one from the Alexandria database"}, "ground_state": {"method": "r²SCAN", "program": "dft", "energy_above_hull_meV_per_atom": 77, "magnetic_order": "none"}, "notes_on_the_results": {"notes": ["Those differ slightly, which adds to the error of any difference between the runs, and can by itself fail a check.", "The field's first k-mesh was too coarse, so HSE06's response is from a finer one."]}, "run_times": {"this_property": ["HSE06 single point (16 atoms, 16 k-points): 7 s on 16 vCPUs (AMD EPYC).", "HSE06 DFPT permittivity and Born charges with their ground state (16 atoms, 16 k-points): 2.9 min on 16 vCPUs (AMD EPYC).", "HSE06 DFPT permittivity and Born charges with their ground state (16 atoms, 64 k-points, further k-points of its own for the field's response): 80 s on 16 vCPUs (AMD EPYC).", "Together these used 70 vCPU-minutes."]}}